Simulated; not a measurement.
{"formula": "MoPdPt14", "space_group": "P4/mmm", "property": "optical response and colour of a metal", "method": {"name": "r²SCAN", "program": "dft", "known_error": "In our tests on 21 metals, its reflectance near 633 nm missed the measured one by 4 percentage points in the median, but by 19 to 28 in copper, TiN and AuAl₂, and in an earlier test by 38 in VN."}, "notes": ["The spectrum is that of independent particles, without local fields or spin–orbit coupling. The free electrons' damping isn't calculated, but taken as 0.1 eV. The transitions between bands are smeared by 0.1 eV, and their lifetimes, which would smooth peaks and dips, are left out.", "A reflectance is a flat surface's at normal incidence, and the colour is that of its mirror reflection in daylight. They and ε are means over polarisations. The film is free-standing and has that mean ε, and the sunlight is AM1.5G. The sphere is far smaller than the wavelength, and a value for a range is a mean over photon energy.", "The lowest plasmon is taken as the first energy at which ε₁ rises through zero with an ε₂ under 2, or under 5 if that zero is sharp."], "values": {"unscreened_plasma_energy_of_free_electrons_eV": 4.54, "least_unscreened_plasma_energy_over_polarisations_eV": 3.83, "polarisation_of_plasmon_and_onset": "across c", "lowest_plasmon_eV": null, "interband_onset_eV": null, "reflectance_percent": {"450 nm": 74, "550 nm": 75, "633 nm": 78, "650 nm": 78}, "permittivity_at_633_nm": {"ε1": -25, "ε2": 26}, "interband_ε2": {"0.5 eV": 220, "0.75 eV": 114, "1 eV": 92, "1.25 eV": 61, "1.5 eV": 46, "2 eV": 25, "3 eV": 11, "5 eV": 4.9}, "plasmonic_quality_−ε1/ε2_at_633_nm": 0.96, "colour_CIELAB": {"L*": 90, "a*": 0, "b*": 2, "C*": 2}, "sunlight_absorbed_by_an_opaque_piece_percent": 21, "daylight_through_a_10_nm_film_percent": 14, "width_of_hyperbolic_range_eV": 0.0, "absorption_of_a_small_sphere_in_water_um2_per_um3": {"400 to 700 nm": 9.7, "700 to 1350 nm": 1.8}, "mean_interband_ε2_from_800_to_2500_nm": 95}, "structure": {"cell": {"a": 5.566, "c": 7.867}, "sites": [["Mo", "1a", 0, 0, 0], ["Pd", "1c", 0.5, 0.5, 0], ["Pt", "1b", 0, 0, 0.5], ["Pt", "1d", 0.5, 0.5, 0.5], ["Pt", "2e", 0, 0.5, 0.5], ["Pt", "2f", 0, 0.5, 0], ["Pt", "8r", 0.2471, 0.2471, 0.2446]], "relaxed_in": "r²SCAN", "starting_structure": "a calculated one from the Alexandria database"}, "ground_state": {"method": "r²SCAN", "program": "dft", "energy_above_hull_meV_per_atom": 21, "magnetic_order": "none"}, "notes_on_the_results": {"notes": ["The free electrons' plasma energy is 4.54 eV (4.8 across c and 3.8 along c). The plasmon is given for light polarised across c, where the crystal conducts best. That polarisation's ε₁ first rises through zero at 6.65 eV, but with an ε₂ of 3.7 that is too damped to count as a plasmon. With such a loss a zero counts only if its width is under a fifth of its energy, and this one's width is 4.94 eV. That polarisation has no plasmon up to 24 eV.", "For light polarised across c, the ε₂ of the transitions between bands is already over 1 at 0.3 eV, the lowest energy that is looked at, so no onset is given.", "The absorption of a small sphere of it in water has no strong, clear peak between 0.5 and 5 eV, but rises to 108 μm² per μm³ by 5 eV. The sphere's plasmon needs ε₁ near −3.5 and a small ε₂.", "From 6.66 eV to 6.74 eV, ε₁ is negative for one polarisation and positive for another. But to count as hyperbolic it has to be larger in size than ε₂ in both, and no such range is 0.05 eV wide. Within that stretch it comes nearest at 6.71 eV, where ε is 0.09 + 3.7i across c and −0.09 + 3.4i along c."]}, "run_times": {"this_property": ["r²SCAN single point with independent-particle optics (16 atoms, 256 k-points, 299 bands, k·p interpolation between the k-points): 13 min on 4 vCPUs (Intel Xeon)."]}}